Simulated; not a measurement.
{"formula": "C12H12CdO6", "space_group": "C222_1", "property": "electric field gradients and quadrupole couplings", "method": {"name": "r²SCAN+rVV10", "program": "dft", "known_error": "In our tests on 74 crystals, 83 quadrupole couplings of various elements lay typically 10% from the measured ones, and within 25% four times in five, though small ones can be far off."}, "notes": ["The gradients are for atoms at rest. Vzz is the tensor's principal value of largest size. A coupling is the size of eQVzz/h, for the isotope's tabulated quadrupole moment Q (Stone, IAEA, INDC(NDS)-0833, 2021). A site's number counts its element's sites in the structure's order.", "Our tests had no ²H. Where water or a CH₃, NH₃ or NH₄ group turns, a measured coupling is an average, and can be far smaller.", "The remaining notes are on the crystal's structure and ground state.", "The gap in r²SCAN+rVV10 is typically 20 to 30% too narrow, by our tests."], "caution": "Some of these results are doubtful; see the notes after them.", "structure": {"cell": {"a": 5.301, "b": 11.944, "c": 18.609}, "sites": [["Cd", "4a", 0.0508, 0, 0], ["H", "4b", 0, 0.5374, 0.25], ["H", "4b", 0, 0.951, 0.25], ["H", "8c", 0.0661, 0.2276, 0.1241], ["H", "8c", 0.0055, 0.4299, 0.5696], ["H", "8c", 0.1406, 0.3141, 0.5462], ["H", "8c", 0.1751, 0.4549, 0.3406], ["H", "8c", 0.2115, 0.1379, 0.3294], ["C", "4b", 0, 0.628, 0.25], ["C", "4b", 0, 0.8599, 0.25], ["C", "8c", 0.0377, 0.3174, 0.1242], ["C", "8c", 0.1649, 0.3147, 0.7945], ["C", "8c", 0.1684, 0.1974, 0.7948], ["C", "8c", 0.1528, 0.3644, 0.339], ["C", "8c", 0.2245, 0.3803, 0.0826], ["O", "8c", 0.1259, 0.173, 0.5418], ["O", "8c", 0.1667, 0.3948, 0.5562], ["O", "8c", 0.2416, 0.4867, 0.0877]], "relaxed_in": "r²SCAN+rVV10", "starting_structure": "a measured one from the Crystallography Open Database"}, "values": {"sites": {"Cd": {"Vzz_1e21_V_per_m2": 6.64, "asymmetry": 0.36}, "H1": {"Vzz_1e21_V_per_m2": 2.9, "asymmetry": 0.04, "isotope": "2H", "quadrupole_coupling_size_MHz": 0.2, "highest_NQR_line_MHz": 0.152}, "H2": {"Vzz_1e21_V_per_m2": 2.83, "asymmetry": 0.08, "isotope": "2H", "quadrupole_coupling_size_MHz": 0.195, "highest_NQR_line_MHz": 0.15}, "H3": {"Vzz_1e21_V_per_m2": 2.83, "asymmetry": 0.09, "isotope": "2H", "quadrupole_coupling_size_MHz": 0.195, "highest_NQR_line_MHz": 0.151}, "H4": {"Vzz_1e21_V_per_m2": 3.24, "asymmetry": 0.14, "isotope": "2H", "quadrupole_coupling_size_MHz": 0.224, "highest_NQR_line_MHz": 0.176}, "H5": {"Vzz_1e21_V_per_m2": 2.96, "asymmetry": 0.13, "isotope": "2H", "quadrupole_coupling_size_MHz": 0.204, "highest_NQR_line_MHz": 0.16}, "H6": {"Vzz_1e21_V_per_m2": 2.76, "asymmetry": 0.04, "isotope": "2H", "quadrupole_coupling_size_MHz": 0.191, "highest_NQR_line_MHz": 0.145}, "H7": {"Vzz_1e21_V_per_m2": 2.85, "asymmetry": 0.06, "isotope": "2H", "quadrupole_coupling_size_MHz": 0.197, "highest_NQR_line_MHz": 0.151}, "C1": {"Vzz_1e21_V_per_m2": 3.12, "asymmetry": 0.13}, "C2": {"Vzz_1e21_V_per_m2": 2.88, "asymmetry": 0.21}, "C3": {"Vzz_1e21_V_per_m2": 2.25, "asymmetry": 0.71}, "C4": {"Vzz_1e21_V_per_m2": 3.31, "asymmetry": 0.09}, "C5": {"Vzz_1e21_V_per_m2": 2.65, "asymmetry": 0.32}, "C6": {"Vzz_1e21_V_per_m2": 3.71, "asymmetry": 0.35}, "C7": {"Vzz_1e21_V_per_m2": 3.79, "asymmetry": 0.47}, "O1": {"Vzz_1e21_V_per_m2": -10.2, "asymmetry": 0.81, "Vzz_axis": "at 87° to its shortest bond (to C)", "isotope": "17O", "quadrupole_coupling_size_MHz": 6.34, "highest_NQR_line_MHz": 1.73}, "O2": {"Vzz_1e21_V_per_m2": -13.3, "asymmetry": 0.62, "Vzz_axis": "at 86° to the line to its nearest atom, an H", "isotope": "17O", "quadrupole_coupling_size_MHz": 8.24, "highest_NQR_line_MHz": 2.32}, "O3": {"Vzz_1e21_V_per_m2": 10.3, "asymmetry": 0.97, "Vzz_axis": "towards a neighbouring C", "isotope": "17O", "quadrupole_coupling_size_MHz": 6.35, "highest_NQR_line_MHz": 1.69}}}, "ground_state": {"method": "r²SCAN+rVV10", "program": "dft", "energy_above_hull_meV_per_atom": 153, "magnetic_order": "none"}, "notes_on_the_results": {"notes": ["By Löwdin's projections, O1's p orbital along the axis of Vzz holds 1.79 electrons, and the two across it 1.53 each on average; O2's p orbital along the axis of Vzz holds 1.95 electrons, and the two across it 1.60 each on average; O3's p orbital along the axis of Vzz holds 1.45 electrons, and the two across it 1.72 each on average. These counts move charge from anions to cations, so they compare only between sites with like neighbours, and to about 0.03 electron. In our tests such counts followed large changes of a gradient, but not always those of about 10%.", "Where the asymmetry is near 1, Vzz's sign and axis say little.", "The remaining notes are on the crystal's structure and ground state.", "Its volume ends 6% smaller than in the measured structure from which it began. The calculation leaves out thermal and zero-point expansion."]}, "run_times": {"this_property": ["r²SCAN+rVV10 single point with electric field gradients (62 atoms, 96 k-points): 38 s on 16 vCPUs (AMD EPYC).", "r²SCAN+rVV10 single point (62 atoms, 96 k-points): 50 s on 16 vCPUs (AMD EPYC).", "Together these used 23 vCPU-minutes."]}}